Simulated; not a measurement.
{"formula": "C32H34N4O10", "space_group": "P-1", "property": "orbital make-up of the electronic states", "method": {"name": "r²SCAN+rVV10, with Löwdin's projections of the states", "program": "our DFT code", "known_error": "In our tests on 61 crystals, our DFT code and VASP agreed within 0.05 eV on a centre and 1 point on a share nine times in ten, but another choice of orbitals often changes a share by 10 to 60% of itself, and typically moves a centre by 0.1 eV, or by 0.3 for an early metal's d and 0.7 for a metal's p."}, "notes": ["Our DFT code projects the states on free atoms' orbitals, made orthogonal by Löwdin's method, and our own script averages over energy, so counts and shares are approximate.", "A shell's centre is the mean energy of the middle 80% of its filled states, over all its element's atoms, and its marks are the means around their 10% and 90% points. Its count includes its share of the bonds, so a formally empty shell has one too.", "What a shell has below the lowest energy that is counted, as in the 2s bands of N, O and F, is left out, so its count can be short.", "Energies are from the valence-band top, and states are counted down to −12 eV. A shell may have gaps between its marks, so its centre is a mean and needn't be a level. Weight in a distant band can pull a mark far out, and the centre too.", "The shares of the highest filled and the lowest empty state are means over any states that are degenerate with them. Those within 0.3 eV can differ, since a flatter band nearby can outweigh that state.", "The rest of the states lies in shells that aren't named, such as most elements' outer s, or in no orbital, as between the atoms."], "caution": "The crystal's structure or ground state is in some doubt; see the notes after the results.", "structure": {"cell": {"a": 6.19, "b": 8.468, "c": 14.82, "alpha": 81.41, "beta": 89.58, "gamma": 69.43}, "sites": [["C", "2i", 0.0177, 0.0457, 0.1023], ["C", "2i", 0.0877, 0.6816, 0.9981], ["C", "2i", 0.2131, 0.708, 0.7292], ["C", "2i", 0.2146, 0.5558, 0.7802], ["C", "2i", 0.2615, 0.5931, 0.5168], ["C", "2i", 0.2903, 0.3068, 0.6155], ["C", "2i", 0.33, 0.8413, 0.4091], ["C", "2i", 0.3828, 0.5772, 0.2469], ["C", "2i", 0.3835, 0.4232, 0.2954], ["C", "2i", 0.3766, 0.4237, 0.5543], ["C", "2i", 0.3878, 0.7932, 0.9371], ["C", "2i", 0.3934, 0.6661, 0.4614], ["C", "2i", 0.4173, 0.8819, 0.6341], ["C", "2i", 0.4145, 0.72, 0.6907], ["C", "2i", 0.415, 0.4113, 0.7926], ["C", "2i", 0.4596, 0.0028, 0.6931], ["H", "2i", 0.0518, 0.0473, 0.8611], ["H", "2i", 0.0992, 0.2834, 0.0034], ["H", "2i", 0.0745, 0.7075, 0.2767], ["H", "2i", 0.0535, 0.8174, 0.7174], ["H", "2i", 0.0576, 0.545, 0.8089], ["H", "2i", 0.084, 0.663, 0.5302], ["H", "2i", 0.1531, 0.6632, 0.0687], ["H", "2i", 0.1671, 0.5625, 0.9706], ["H", "2i", 0.2256, 0.4187, 0.3262], ["H", "2i", 0.2533, 0.9484, 0.595], ["H", "2i", 0.319, 0.0452, 0.7388], ["H", "2i", 0.3795, 0.0585, 0.2652], ["H", "2i", 0.4075, 0.91, 0.9029], ["H", "2i", 0.436, 0.8286, 0.1512], ["H", "2i", 0.4708, 0.7631, 1.0053], ["H", "2i", 0.4442, 0.1484, 0.414], ["H", "2i", 0.4724, 0.6893, 0.8983], ["O", "2i", 0.0936, 0.3355, 0.6402], ["O", "2i", 0.1507, 0.9614, 0.4058], ["O", "2i", 0.1956, 0.7236, 0.2374], ["O", "2i", 0.2274, 0.0197, 0.1044], ["O", "2i", 0.4087, 0.2625, 0.8384], ["N", "2i", 0.1448, 0.8171, 0.9438], ["N", "2i", 0.4731, 0.1547, 0.6371]], "relaxed_in": "r²SCAN+rVV10", "starting_structure": "a measured one from the Crystallography Open Database"}, "values": {"filled_shells": {"C 2p": {"electrons_per_atom": 2.6, "centre_eV": -5.68, "lower_mark_eV": -9.6, "upper_mark_eV": -2.0}, "H 1s": {"electrons_per_atom": 0.6, "centre_eV": -6.0, "lower_mark_eV": -9.9, "upper_mark_eV": -3.1}, "O 2p": {"electrons_per_atom": 4.6, "centre_eV": -4.57, "lower_mark_eV": -8.6, "upper_mark_eV": -1.5}, "N 2p": {"electrons_per_atom": 3.0, "centre_eV": -5.26, "lower_mark_eV": -9.8, "upper_mark_eV": -1.1}}, "shares_within_0.3_eV_of_the_valence_band_top_percent": {"C 2p": 64, "O 2p": 31, "N 2p": 1, "H 1s": 1, "the rest": 2}, "shares_within_0.3_eV_of_the_conduction_band_bottom_percent": {"C 2p": 68, "O 2p": 30, "the rest": 2}, "shares_of_the_highest_filled_state_percent": {"C 2p": 63, "O 2p": 32, "N 2p": 1, "H 1s": 1, "the rest": 2}, "shares_of_the_lowest_empty_state_percent": {"C 2p": 68, "O 2p": 29, "the rest": 2}}, "ground_state": {"method": "r²SCAN+rVV10", "program": "our DFT code", "energy_above_hull_meV_per_atom": 179, "magnetic_order": "none"}, "notes_on_the_results": {"notes": ["The remaining notes are on the crystal's structure and ground state.", "Its volume ends 8% smaller than in the measured structure from which it began. The calculation leaves out thermal and zero-point expansion.", "In our tests on crystals of molecules, so narrow a gap in r²SCAN+rVV10 was typically 25 to 40% narrower than HSE06's, which may itself be too narrow."]}, "run_times": {"this_property": ["Our DFT code, r²SCAN+rVV10 single point with density of states (80 atoms, 60 k-points, 280-point k-mesh for the density of states): 6.1 min on 16 vCPUs (Intel Xeon)."]}}